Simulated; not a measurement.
{"formula": "Yb2Ti2O7", "space_group": "Fd-3m", "property": "the elastic constants, and the bulk, shear and Young's moduli", "method": {"name": "small strains, starting from the crystal as relaxed in vdW-DF-cx", "program": "VASP 6.6.1", "run_in": "vdW-DF-cx", "as_run": ["VASP strained the relaxed crystal, in vdW-DF-cx."], "in_general": "The cell is strained slightly along each independent direction, its atoms are relaxed, and the elastic constants are read from the stresses, in the ground state's own method and magnetic order. The moduli are Hill's means for a dense polycrystal at 0 K. They say how a perfect crystal gives at first, and nothing of when it yields or breaks. Our DFT code, VASP or ABINIT gives the forces and stresses, and our own scripts fit the constants to them. Outside our DFT code they also relax the atoms, and they correct VASP's stress for its cutoff.", "caveats": ["The ground state's runs didn't search the filling of the open d or f shell, so a state of lower energy, perhaps with a gap, may have been missed."]}, "notes": ["VASP strained the relaxed crystal, in vdW-DF-cx."], "values": {"bulk_modulus_in_GPa": null, "shear_modulus_in_GPa": null, "Young's_modulus_in_GPa": null}, "structure": {"origin_choice": 2, "cell": {"a": 10.017}, "sites": [["Yb", "16c", 0, 0, 0], ["Ti", "16d", 0.5, 0.5, 0.5], ["O", "8a", 0.125, 0.125, 0.125], ["O", "48f", 0.4192, 0.125, 0.125]], "relaxed_in": "vdW-DF-cx", "starting_structure": "a measured one from the Crystallography Open Database"}, "notes_on_the_results": {"notes": ["Stiffness: no result. A strained cell's calculation didn't finish."]}, "run_times": {"this_calculation": ["The learned potential PET-OMat, finite-difference Hessian to precondition DFT's relaxation, 2 runs (22 atoms): 12 to 13 s each on 4 vCPUs (AMD EPYC).", "VASP, vdW-DF-cx relaxation in a fixed cell for the elastic constants (22 atoms, 8×8×8 k-mesh, spin-polarised, 4 steps): 4.8 h on 32 vCPUs (Intel Xeon).", "VASP, vdW-DF-cx relaxation in a fixed cell for the elastic constants, unfinished (22 atoms, 8×8×8 k-mesh, spin-polarised): 5.0 h on 32 vCPUs (Intel Xeon).", "Together these used 315 vCPU-hours."]}}